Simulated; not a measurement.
{"formula": "DyPdZn", "space_group": "P-62m", "property": "plasma frequency and Fermi velocity", "method": {"name": "r²SCAN", "program": "Our DFT code and BoltzTraP2 26.3.1", "known_error": "In our tests on 28 metals, its plasma frequencies missed the measured ones by 13% in the median and were mostly too high, most of all in the magnets Fe and FeSn, at 1.7 and 2.6 times the measured."}, "notes": ["BoltzTraP2 interpolated the bands from 666 irreducible k-points. The sums over the Fermi surface are at 300 K, without spin–orbit coupling. The plasma frequency is Drude's, unscreened. All electrons are taken to have one mean free path λ, which isn't calculated. Correlations that make electrons heavier are left out.", "The remaining notes are on the crystal's structure and ground state.", "A real form can lie above another if it is made at high pressure or temperature. DFT can also misrank two forms, as r²SCAN puts rutile above anatase, and hcp Co above bcc.", "Dy is calculated as trivalent, with its 4f electrons held in the core, so their moment and levels are left out. Its PAW file is pslibrary's, regenerated with an added f projector that was set by agreement with VASP."], "caution": "The crystal's structure or ground state is in some doubt; see the notes after the results.", "structure": {"cell": {"a": 7.238, "c": 3.823}, "sites": [["Dy", "3f", 0.4054, 0, 0], ["Pd", "1a", 0, 0, 0], ["Pd", "2d", "1/3", "2/3", 0.5], ["Zn", "3g", 0.7502, 0, 0.5]], "relaxed_in": "r²SCAN", "starting_structure": "a calculated one from the Materials Project"}, "values": {"plasma_frequency_eV": 3.8, "rms_fermi_velocity_1e5_m_per_s": 3.87, "resistivity_times_mean_free_path_1e-16_ohm_m2": 14.7, "lowest_plasma_frequency_eV": 3.22, "highest_plasma_frequency_eV": 4.77, "resistivity_times_mean_free_path_along_best_axis_1e-16_ohm_m2": 9.46, "resistivity_times_mean_free_path_along_worst_axis_1e-16_ohm_m2": 20.2}, "ground_state": {"method": "r²SCAN", "program": "our DFT code", "energy_above_hull_meV_per_atom": 12, "magnetic_order_without_4f_moments": "none"}, "notes_on_the_results": {"notes": ["The plasma frequency is 3.22 eV in the ab plane and 4.77 along c, with a root mean square of 3.80. On their own k-mesh, these sums have 0.71 states per eV and atom at the Fermi level.", "The resistivity times λ is 20.2 × 10⁻¹⁶ Ω m² in the ab plane and 9.46 along c, with a harmonic mean of 14.7.", "The remaining notes are on the crystal's structure and ground state.", "The crystal lies 12 meV per atom above another structure of this formula, one built by analogy with a form of YPdZn, in space group Pnma."]}, "run_times": {"this_property": ["Our DFT code, r²SCAN single point with band energies, 2 runs (9 atoms, 360 k-points): 25 s (bands at 56 k-points) and 31 s (bands at 108 k-points) on 4 vCPUs (AMD EPYC).", "Our DFT code, r²SCAN single point with band energies, 5 runs (9 atoms, 360 k-points): from 16 s (bands at 273 k-points) to 35 s (bands at 666 k-points) on 16 vCPUs (AMD EPYC), summing to 1.8 min.", "BoltzTraP2, band interpolation and Boltzmann transport, 4 runs (9 atoms, 6 bands): from 7 s (56 irreducible k-points) to 9 s (666 irreducible k-points) on 4 vCPUs (AMD EPYC), summing to 33 s.", "Together these used 35 vCPU-minutes."]}}